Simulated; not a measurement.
{"material": "amorphous As₃₀Te₅₆Se₁₄", "family": "selector and phase-change alloys", "design": {"base": "Te", "second": "As", "second_percent": 30, "third": "Se", "third_percent": 14, "fourth": null, "fourth_percent": 0}, "nominal_atomic_percent": {"As": 30.0, "Se": 14.0, "Te": 56.0}, "method": "One cell of this glass, which learned potentials quenched from the melt and DFT then relaxed. One cell's values scatter about the glass's. The melts were cooled under a load, which was chosen to bring six trial glasses near their measured densities. So fast a quench leaves more disorder than a real glass has, and the composition may really crystallise or unmix. VASP then calculated the cells in r²SCAN+rVV10 at one k-point, without spin. A cell counts as relaxed if no force is over 0.15 eV/Å. A learned potential proposes how the ions follow a strain or a field, and directions in which it slides are pinned. That can leave one cell's modulus a fifth too high. The moduli are Voigt's averages, an upper bound. Neighbours are counted within 0.4 Å of the sum of their covalent radii but not across four-membered rings, and their means are over the atoms. The mean bond length averages each kind of bond's median. The formation energy is from the elements' crystals and molecules, whose runs had their own cutoff and k-meshes, with no correction. The electrons' responses are plain r²SCAN's. The spectrum is of independent electrons on a finer mesh, with the empty bands raised by HSE06's shift. Tauc's line is fitted where α is 100,000 to 400,000 per cm. The index is at 1550 nm, from that spectrum alone. The index leaves out the defects' absorption, below the Tauc gap or under 0.25 eV in r²SCAN. A nearly gapless cell's index can be a fifth from the others'.", "check_against_measurements": {"summary": "Against measurements on chalcogenide films and glasses, this method's mean error, and its root-mean-square error in a change, were: density 3% low and 4% (32 cases, and 1 with no value); Young's modulus 14% low and 20% (32 cases); index 7% high and 11% (18 cases); dielectric constant κ 4% high and 24% (8 cases, and 2 with no value); Tauc gap 22% low and 29% (27 cases). Over amorphous materials of all sorts, they were 1% high and 2% for 50 bond lengths, and 1% high and 13% for 53 coordination numbers. Between like materials the Tauc gap did no better than predicting no change. There were too few cases to judge dielectric constant κ. No formation energy or thermal conductivity was compared.", "properties": {"density": {"bar": "met", "least_change_taken_as_resolved": "10%"}, "Young's modulus": {"bar": "missed, with an error in a change of 20%, against a bar of 13% and 44% for predicting no change", "least_change_taken_as_resolved": "22%"}, "refractive index": {"bar": "missed, with an error in a change of 11%, against a bar of 3.5% and 22% for predicting no change", "least_change_taken_as_resolved": "13%"}, "mean bond length": {"bar": "missed, with an error in a change of 2.7% among films, against a bar of 2% and 22% for predicting no change", "least_change_taken_as_resolved": "4%"}, "mean coordination number": {"bar": "missed, with an error in a change of 13% (15% among films), against a bar of 10% and 69% for predicting no change", "least_change_taken_as_resolved": "17%"}}, "failed": {"Tauc gap, between like materials": "an error in a change of 29%, against a bar of 9% and 24% for predicting no change"}}, "atoms_in_the_cell": {"As": 30, "Se": 14, "Te": 56}, "density_g_per_cm3": 5.322, "youngs_modulus_gpa": 18.163, "mean_coordination": 2.46, "mean_bond_length_angstrom": 2.659, "formation_energy_ev_per_atom": 0.089, "bulk_modulus_gpa": 15.552, "shear_modulus_gpa": 6.957, "failures": [], "structure_from_the_learned_potential": {"cubic_cell_side_angstrom": 14.71, "positions_angstrom": {"As": [[4.707, 3.032, 3.921], [7.114, 12.018, 0.443], [9.116, 10.946, 3.382], [4.395, 4.709, 13.713], [10.378, 11.066, 12.074], [4.879, 13.242, 8.623], [1.177, 10.709, 13.158], [11.112, 1.567, 10.048], [2.787, 0.298, 6.359], [11.914, 13.084, 5.034], [11.068, 7.749, 6.814], [13.505, 2.902, 13.845], [14.532, 0.693, 13.967], [11.068, 2.571, 13.909], [5.114, 8.182, 11.078], [10.046, 7.548, 3.389], [6.546, 11.478, 8.194], [0.166, 9.544, 1.756], [12.801, 11.895, 0.151], [10.974, 3.818, 7.572], [6.541, 5.16, 12.578], [5.833, 4.771, 5.246], [1.664, 7.353, 11.553], [7.263, 3.255, 6.603], [3.296, 4.551, 2.533], [3.72, 10.439, 1.993], [9.257, 4.563, 5.989], [8.974, 10.555, 5.838], [0.206, 6.007, 0.318], [10.314, 5.091, 9.578]], "Se": [[5.062, 5.437, 1.17], [11.122, 9.655, 2.988], [3.589, 7.923, 12.979], [4.785, 14.197, 5.546], [10.152, 13.074, 3.334], [13.981, 12.189, 12.77], [2.325, 8.624, 1.203], [7.382, 5.442, 3.577], [7.351, 12.323, 6.108], [14.279, 3.831, 1.226], [12.26, 2.042, 4.348], [11.099, 11.445, 6.55], [10.512, 12.267, 14.161], [14.664, 8.69, 12.639]], "Te": [[12.44, 5.56, 6.281], [4.08, 14.077, 2.627], [0.971, 12.019, 1.8], [5.331, 5.738, 10.186], [0.002, 9.058, 4.397], [1.775, 4.406, 9.351], [13.136, 14.326, 1.409], [0.198, 1.997, 8.334], [0.986, 0.088, 4.374], [6.549, 0.372, 9.435], [2.196, 10.896, 10.693], [4.69, 11.242, 14.381], [0.884, 5.082, 12.64], [7.895, 1.48, 4.826], [8.091, 3.157, 2.468], [11.932, 8.28, 9.331], [9.892, 14.069, 9.02], [4.142, 10.258, 5.116], [12.396, 6.844, 0.1], [6.453, 8.506, 4.578], [14.125, 6.383, 9.359], [12.417, 4.59, 11.04], [11.953, 5.845, 2.697], [9.129, 7.604, 0.887], [13.769, 14.068, 7.583], [4.447, 2.198, 9.266], [13.987, 10.309, 8.638], [1.362, 11.886, 4.973], [1.364, 12.337, 7.81], [1.917, 1.782, 0.436], [0.284, 6.364, 3.758], [7.455, 13.867, 13.338], [0.963, 8.206, 7.562], [5.982, 2.599, 13.205], [6.021, 9.053, 1.91], [8.617, 6.823, 7.222], [3.029, 2.967, 5.922], [3.54, 14.302, 14.529], [8.536, 9.321, 9.64], [8.669, 5.04, 0.015], [9.131, 7.545, 11.665], [4.434, 12.483, 11.166], [3.085, 6.706, 4.081], [14.688, 2.772, 5.021], [8.928, 3.002, 10.389], [0.741, 0.686, 10.813], [4.528, 9.758, 7.771], [2.772, 5.863, 7.126], [3.237, 1.808, 11.714], [6.821, 13.793, 2.385], [10.714, 1.119, 1.316], [6.858, 8.237, 13.076], [11.285, 0.679, 6.327], [7.902, 11.754, 11.502], [11.795, 12.539, 10.313], [11.348, 0.429, 12.411]]}}, "structure_relaxed_by_dft": {"cubic_cell_side_angstrom": 14.852, "positions_angstrom": {"As": [[4.562, 2.869, 3.834], [7.069, 12.166, 0.126], [9.202, 11.08, 3.4], [4.439, 4.69, 14.153], [10.753, 11.073, 12.092], [5.013, 13.625, 8.457], [1.25, 10.786, 13.278], [11.199, 1.573, 10.042], [2.777, 0.65, 6.723], [12.058, 13.142, 5.1], [10.898, 7.83, 6.713], [13.554, 2.961, 13.998], [14.621, 0.738, 14.206], [11.119, 2.533, 13.988], [4.947, 8.32, 11.267], [10.017, 7.626, 3.128], [6.571, 11.716, 8.227], [0.204, 9.681, 1.939], [12.936, 12.007, 0.074], [11.059, 3.849, 7.539], [6.653, 5.2, 13.158], [6.121, 4.536, 4.779], [1.519, 7.47, 11.701], [7.315, 3.065, 6.399], [3.127, 4.608, 2.706], [3.772, 10.507, 2.026], [9.305, 4.488, 5.9], [9.042, 10.657, 5.844], [0.272, 6.078, 0.439], [10.373, 5.142, 9.556]], "Se": [[4.694, 5.836, 1.362], [11.182, 9.742, 3.004], [3.434, 7.932, 13.15], [4.842, 14.447, 6.141], [10.246, 13.22, 3.454], [14.245, 12.39, 12.93], [2.276, 8.642, 1.486], [7.669, 4.66, 2.941], [7.542, 12.494, 6.17], [14.28, 3.915, 1.244], [12.538, 1.988, 4.299], [11.239, 11.453, 6.551], [10.667, 12.387, 14.08], [14.67, 8.934, 12.629]], "Te": [[12.363, 5.723, 6.241], [3.984, 13.794, 2.526], [0.83, 12.149, 2.094], [5.452, 5.885, 10.34], [14.544, 8.942, 4.69], [1.539, 4.603, 9.547], [13.162, 14.437, 1.402], [0.235, 2.004, 8.547], [1.072, 0.09, 4.705], [6.821, 0.452, 9.427], [2.518, 11.184, 11.021], [4.622, 11.377, 14.256], [0.794, 5.2, 12.816], [8.326, 1.244, 4.817], [7.486, 2.164, 2.239], [11.849, 8.525, 9.234], [10.128, 14.163, 9.039], [4.222, 10.481, 5.033], [12.721, 7.178, 0.127], [6.405, 8.639, 4.591], [13.959, 6.586, 9.414], [12.533, 4.824, 11.076], [11.992, 5.979, 2.589], [9.367, 7.94, 0.553], [14.02, 14.238, 7.707], [4.776, 2.298, 9.483], [14.185, 10.433, 8.594], [1.502, 12.042, 5.326], [1.534, 12.56, 8.111], [1.84, 1.858, 0.544], [0.392, 6.366, 4.007], [7.405, 13.995, 13.1], [0.877, 8.557, 7.345], [6.161, 2.631, 13.916], [6.058, 9.242, 1.872], [8.558, 6.708, 7.17], [3.148, 3.185, 6.038], [3.42, 14.486, 14.735], [8.278, 9.266, 9.602], [8.939, 5.347, 14.565], [9.022, 7.527, 11.638], [4.961, 12.812, 11.683], [3.156, 6.509, 4.537], [0.014, 2.764, 5.177], [9.084, 3.069, 10.542], [1.033, 0.627, 10.926], [4.636, 9.962, 7.762], [3.554, 6.054, 8.319], [3.365, 1.881, 11.823], [6.747, 13.755, 2.26], [10.684, 1.003, 1.201], [6.807, 8.316, 13.153], [11.526, 0.674, 6.321], [8.251, 11.595, 11.394], [12.102, 12.704, 10.356], [11.591, 0.471, 12.426]]}}, "run_times": ["melt and quench on a learned NEP in LAMMPS, and an anneal on PET-MAD-S 1.6, 6 runs (100 atoms): 722 to 1,106 s each on 4 vCPUs (AMD EPYC, Intel Xeon).", "r²SCAN+rVV10 relaxation in VASP, 6 runs (100 atoms): 1,091 to 2,150 s each on 16 vCPUs (AMD EPYC, Intel Xeon).", "a step, with no result, 4 runs: 64 to 8,920 s each on 16 vCPUs (AMD EPYC, Intel Xeon).", "r²SCAN+rVV10 elastic constants in VASP, 6 runs (100 atoms): 858 to 1,931 s each on 16 vCPUs (AMD EPYC, Intel Xeon).", "HSE06 levels in VASP, 4 runs (100 atoms): 235 to 1,414 s each on 16 vCPUs (AMD EPYC, Intel Xeon).", "r²SCAN optical spectrum in VASP, 4 runs (100 atoms): 419 to 938 s each on 16 vCPUs (AMD EPYC, Intel Xeon)."]}